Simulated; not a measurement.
{"formula": "TaCoAu", "space_group": "Cmcm", "property": "plasma frequency and Fermi velocity", "method": {"name": "r²SCAN", "program": "The DFT code and BoltzTraP2 26.3.1", "known_error": "In our tests on 28 metals, its plasma frequencies missed the measured ones by 13% in the median and were mostly too high, most of all in the magnets Fe and FeSn, at 1.7 and 2.6 times the measured."}, "notes": ["BoltzTraP2 interpolated the bands from 2228 irreducible k-points. The sums over the Fermi surface are at 300 K, without spin–orbit coupling. The plasma frequency is Drude's, unscreened. All electrons are taken to have one mean free path λ, which isn't calculated. Correlations that make electrons heavier are left out.", "These are the figures of the magnetic order that is given, and can change much with that order.", "The remaining notes are on the crystal's structure and ground state.", "r²SCAN puts the magnetic metals Cr, Fe and Co too low in energy beside many of their compounds, so one that has been made can seem unstable, most of all where that element is among its competing phases.", "A non-collinear magnetic order, of which none was calculated, may be lower.", "r²SCAN can give a metal moments that are too large, or that the real one lacks, and can choose the wrong order."], "caution": "The crystal's structure or ground state is in some doubt; see the notes after the results.", "structure": {"cell": {"a": 3.038, "b": 15.619, "c": 3.856}, "sites": [["Ta", "4c", 0, 0.0963, 0.25], ["Co", "4c", 0, 0.4581, 0.25], ["Au", "4c", 0, 0.2954, 0.25]], "relaxed_in": "r²SCAN", "starting_structure": "a calculated one from the Alexandria database"}, "values": {"plasma_frequency_eV": 2.8, "rms_fermi_velocity_1e5_m_per_s": 3.58, "resistivity_times_mean_free_path_1e-16_ohm_m2": 23.8, "lowest_plasma_frequency_eV": 1.94, "highest_plasma_frequency_eV": 3.21, "resistivity_times_mean_free_path_along_best_axis_1e-16_ohm_m2": 17.9, "resistivity_times_mean_free_path_along_worst_axis_1e-16_ohm_m2": 47.8}, "ground_state": {"method": "r²SCAN", "program": "dft", "energy_above_hull_meV_per_atom": 71, "magnetic_order": "antiferromagnetic"}, "notes_on_the_results": {"notes": ["The plasma frequency is 3.21 eV along c, 3.09 along a and 1.94 along b, with a root mean square of 2.80. On their own k-mesh, these sums have 0.36 states per eV and atom at the Fermi level.", "The resistivity times λ is 17.9 × 10⁻¹⁶ Ω m² along c, 20.2 along a and 47.8 along b, with a harmonic mean of 23.8.", "The remaining notes are on the crystal's structure and ground state.", "In its magnetic order, a distortion strains the crystal by up to 1.1% and shifts atoms by up to 0.05 Å, which is averaged out in the structure that is given."]}, "run_times": {"this_property": ["r²SCAN single point with band energies, 12 runs (12 atoms, 648 k-points, spin-polarised): from 44 s (bands at 295 k-points) to 2.6 min (bands at 320 k-points) on 16 vCPUs, summing to 17 min.", "BoltzTraP2, band interpolation and Boltzmann transport, 4 runs (12 atoms, 16 bands): from 4 s (128 irreducible k-points) to 27 s (2,228 irreducible k-points) on 4 vCPUs (AMD EPYC), summing to 42 s.", "Together these used 4.5 vCPU-hours."]}}